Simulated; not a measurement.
{"formula": "KMnO4", "space_group": "Pnma", "property": "orbital make-up of the electronic states", "method": {"name": "r²SCAN, with Löwdin's projections of the states", "program": "our DFT code", "known_error": "In our tests on 61 crystals, our DFT code and VASP agreed within 0.05 eV on a centre and 1 point on a share nine times in ten, but another choice of orbitals often changes a share by 10 to 60% of itself, and typically moves a centre by 0.1 eV, or by 0.3 for an early metal's d and 0.7 for a metal's p."}, "notes": ["Our DFT code projects the states on free atoms' orbitals, made orthogonal by Löwdin's method, and our own script averages over energy, so counts and shares are approximate.", "A shell's centre is the mean energy of the middle 80% of its filled states, over all its element's atoms, and its marks are the means around their 10% and 90% points. Its count includes its share of the bonds, so a formally empty shell has one too.", "What a shell has below the lowest energy that is counted, as in the 2s bands of N, O and F, is left out, so its count can be short.", "Energies are from the valence-band top, and states are counted down to −12 eV, or −17 for K 3p. A shell may have gaps between its marks, so its centre is a mean and needn't be a level. Weight in a distant band can pull a mark far out, and the centre too.", "The shares of the highest filled and the lowest empty state are means over any states that are degenerate with them. Those within 0.3 eV can differ, since a flatter band nearby can outweigh that state.", "The rest of the states lies in shells that aren't named, such as most elements' outer s, or in no orbital, as between the atoms. Most metals' empty p shells aren't projected on, so their neighbours' counts and shares take in part of that weight.", "The remaining notes are on the crystal's structure and ground state.", "The gap in r²SCAN is typically 20 to 30% too narrow, by our tests."], "structure": {"cell": {"a": 9.041, "b": 5.645, "c": 7.362}, "sites": [["K", "4c", 0.1817, 0.25, 0.1571], ["Mn", "4c", 0.0625, 0.25, 0.6925], ["O", "4c", 0.1869, 0.25, 0.5394], ["O", "4c", 0.4025, 0.25, 0.8973], ["O", "8d", 0.081, 0.0192, 0.8164]], "relaxed_in": "r²SCAN", "starting_structure": "a measured one from the Crystallography Open Database"}, "values": {"filled_shells": {"K 3p": {"electrons_per_atom": 6.0, "centre_eV": -10.51, "lower_mark_eV": -10.6, "upper_mark_eV": -10.5}, "Mn 3d": {"electrons_per_atom": 4.7, "centre_eV": -4.13, "lower_mark_eV": -4.5, "upper_mark_eV": -3.9}, "O 2p": {"electrons_per_atom": 4.6, "centre_eV": -1.93, "lower_mark_eV": -4.2, "upper_mark_eV": -0.2}}, "shares_within_0.3_eV_of_the_valence_band_top_percent": {"O 2p": 99, "the rest": 1}, "shares_within_0.3_eV_of_the_conduction_band_bottom_percent": {"O 2p": 49, "Mn 3d": 48, "the rest": 3}, "shares_of_the_highest_filled_state_percent": {"O 2p": 99}, "shares_of_the_lowest_empty_state_percent": {"Mn 3d": 49, "O 2p": 44, "the rest": 6}}, "ground_state": {"method": "r²SCAN", "program": "our DFT code", "energy_above_hull_meV_per_atom": 25, "magnetic_order": "none"}, "notes_on_the_results": {"notes": ["The highest energy at which K 3p holds most of the states is −10.40 eV, and the next band begins 5.75 eV above that."]}, "run_times": {"this_property": ["Our DFT code, r²SCAN single point with density of states (24 atoms, 60 k-points, 480-point k-mesh for the density of states): 43 s on 16 vCPUs (AMD EPYC)."]}}